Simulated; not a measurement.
{"formula": "Sm3WO6(BO3)", "space_group": "P6_3", "property": "phonon spectrum", "method": {"name": "harmonic phonons by finite displacements in r²SCAN", "program": "Our DFT code for the forces and phonopy 4.13 for the interpolation, with our own scripts for the force constants and sums", "known_error": "In our tests of r²SCAN on insulators without moments, the highest optical frequency at Γ, without any longitudinal shift, was typically 1.3% from the measured one (91 crystals) and the entropy at 298 K 1.2% (62), with nine in ten within about 6 and 4%, but one soft polar mode was 30% too low."}, "notes": ["The force constants are from frozen waves at 4 distinct wavevectors, on a superlattice that is at least 10 Å across.", "The LO–TO splitting is from Born charges and ε∞ found by perturbation theory in our DFT code with r²SCAN.", "The optical frequencies at Γ are without the shift of the longitudinal modes.", "The sums over the modes are given whether or not the crystal survives to each temperature, and leave out anharmonicity and thermal expansion.", "The sums also lack the part of the 4f electrons that are held in the core.", "An instability between the calculated wavevectors could be missed, as could a weak one to a uniform strain.", "The Debye temperature is that of a Debye spectrum with the same mean frequency, and can lie far from the usual one, which rests on the sound waves.", "The dispersion's lines are in the reciprocal axes of the conventional cell, and run from Γ up to the wave that doubles the primitive cell. A point with * is interpolated, which is least sure for the lowest branches, and can make a real mode imaginary. At ζ = 0 the longitudinal modes have their shift for that direction.", "Our tests of these vibrations against measurement had no crystal with a partly filled 4f shell in the core.", "The values leave out spin–orbit coupling.", "The remaining notes are on the crystal's structure and ground state.", "Sm is calculated as trivalent, with its 4f electrons held in the core, so their moment and levels are left out. Its PAW file is pslibrary's, regenerated with an added f projector that was set by agreement with VASP.", "Sm's empty 4f level may really lie below the conduction band, and narrow the gap.", "The gap in r²SCAN is usually too narrow, unless a real 4f level lies inside it.", "The ground state's values with spin–orbit coupling are our DFT code's without it, plus the changes that VASP finds in r²SCAN, since our DFT code can't add it with our PAW files that hold 4f electrons in the core."], "values": {"has_imaginary_modes": false, "highest_frequency_cm-1": 1362, "optical_frequencies_at_gamma_cm-1": [90, 97, 99, 99, 100, 100, 110, 113, 113, 122, 127, 127, 132, 139, 139, 160, 160, 162, 178, 178, 189, 191, 211, 211, 212, 212, 229, 251, 251, 254, 256, 256, 256, 262, 294, 294, 296, 301, 301, 305, 310, 310, 358, 360, 360, 389, 395, 401, 401, 435, 435, 493, 493, 495, 495, 544, 554, 554, 561, 561, 567, 571, 598, 598, 598, 613, 613, 680, 682, 682, 694, 694, 786, 826, 832, 940, 950, 1274, 1274, 1326, 1326], "highest_longitudinal_frequency_at_gamma_cm-1": 1362, "frequencies_at_zone_boundary_cm-1": {"M": [60, 60, 62, 64, 82, 86, 94, 100, 104, 108, 108, 111, 118, 120, 129, 139, 142, 147, 158, 162, 167, 173, 178, 188, 197, 199, 223, 224, 232, 234, 236, 245, 248, 262, 263, 265, 267, 281, 281, 296, 297, 300, 304, 308, 329, 361, 362, 363, 390, 392, 401, 436, 442, 457, 494, 502, 508, 518, 545, 549, 552, 559, 561, 565, 582, 583, 603, 614, 619, 619, 663, 674, 680, 703, 757, 786, 828, 830, 940, 950, 1273, 1275, 1328, 1357], "A": [72, 72, 84, 84, 90, 90, 101, 101, 105, 105, 114, 114, 128, 128, 134, 134, 141, 141, 175, 175, 176, 176, 191, 191, 202, 202, 207, 207, 219, 219, 237, 237, 246, 246, 258, 258, 297, 297, 315, 315, 320, 320, 320, 320, 329, 329, 343, 343, 407, 407, 425, 425, 469, 469, 481, 481, 507, 507, 548, 548, 550, 550, 560, 560, 602, 602, 612, 612, 630, 630, 656, 656, 703, 703, 751, 751, 839, 839, 945, 945, 1296, 1296, 1296, 1296], "L": [73, 73, 79, 79, 92, 92, 99, 99, 103, 103, 115, 115, 124, 124, 142, 142, 150, 150, 167, 167, 175, 175, 183, 183, 203, 203, 219, 219, 225, 225, 241, 241, 246, 246, 251, 251, 293, 293, 308, 308, 316, 316, 325, 325, 330, 330, 345, 345, 413, 413, 422, 422, 454, 454, 492, 492, 505, 505, 545, 545, 557, 557, 561, 561, 592, 592, 606, 606, 632, 632, 675, 675, 690, 690, 752, 752, 836, 836, 944, 944, 1296, 1296, 1299, 1299]}, "dispersion_cm-1": {"(ζ, 0, 0)": {"ζ = 0": [0, 0, 0, 90, 97, 99, 100, 100, 100, 110, 113, 113, 122, 127, 129, 132, 139, 139, 160, 162, 169, 178, 178, 189, 191, 211, 211, 212, 229, 229, 251, 251, 254, 256, 256, 260, 262, 294, 296, 301, 301, 304, 305, 310, 332, 358, 360, 360, 389, 395, 401, 435, 435, 461, 493, 495, 495, 527, 544, 554, 554, 561, 561, 567, 571, 598, 598, 598, 613, 621, 680, 682, 682, 694, 757, 786, 826, 832, 940, 950, 1274, 1274, 1326, 1362], "ζ = 1/4*": [30, 33, 57, 84, 87, 89, 91, 101, 105, 107, 113, 114, 116, 121, 124, 138, 141, 151, 160, 162, 166, 174, 176, 188, 192, 208, 217, 218, 228, 232, 246, 249, 252, 257, 260, 262, 265, 287, 291, 296, 299, 300, 306, 308, 332, 360, 360, 361, 389, 393, 401, 436, 438, 460, 492, 499, 503, 523, 547, 551, 551, 558, 563, 568, 573, 591, 602, 606, 613, 621, 674, 677, 680, 699, 757, 786, 827, 832, 940, 950, 1273, 1274, 1327, 1360], "ζ = 1/2": [60, 60, 62, 64, 82, 86, 94, 100, 104, 108, 108, 111, 118, 120, 129, 139, 142, 147, 158, 162, 167, 173, 178, 188, 197, 199, 223, 224, 232, 234, 236, 245, 248, 262, 263, 265, 267, 281, 281, 296, 297, 300, 304, 308, 329, 361, 362, 363, 390, 392, 401, 436, 442, 457, 494, 502, 508, 518, 545, 549, 552, 559, 561, 565, 582, 583, 603, 614, 619, 619, 663, 674, 680, 703, 757, 786, 828, 830, 940, 950, 1273, 1275, 1328, 1357]}, "(ζ, ζ, 0)": {"ζ = 0": [0, 0, 0, 90, 97, 99, 100, 100, 100, 110, 113, 113, 122, 127, 129, 132, 139, 139, 160, 162, 169, 178, 178, 189, 191, 211, 211, 212, 229, 229, 251, 251, 254, 256, 256, 260, 262, 294, 296, 301, 301, 304, 305, 310, 332, 358, 360, 360, 389, 395, 401, 435, 435, 461, 493, 495, 495, 527, 544, 554, 554, 561, 561, 567, 571, 598, 598, 598, 613, 621, 680, 682, 682, 694, 757, 786, 826, 832, 940, 950, 1274, 1274, 1326, 1362], "ζ = 1/3*": [58, 58, 67, 67, 70, 75, 102, 102, 105, 106, 112, 112, 128, 128, 128, 136, 136, 148, 148, 157, 169, 178, 178, 184, 201, 207, 207, 230, 230, 236, 242, 242, 248, 260, 260, 263, 269, 280, 280, 295, 298, 298, 305, 317, 317, 362, 363, 363, 391, 391, 402, 435, 450, 450, 500, 506, 506, 517, 544, 551, 551, 557, 557, 572, 581, 581, 610, 610, 621, 621, 654, 680, 688, 688, 759, 786, 829, 829, 940, 950, 1274, 1274, 1343, 1343], "ζ = 1/2": [60, 60, 62, 64, 82, 86, 94, 100, 104, 108, 108, 111, 118, 120, 129, 139, 142, 147, 158, 162, 167, 173, 178, 188, 197, 199, 223, 224, 232, 234, 236, 245, 248, 262, 263, 265, 267, 281, 281, 296, 297, 300, 304, 308, 329, 361, 362, 363, 390, 392, 401, 436, 442, 457, 494, 502, 508, 518, 545, 549, 552, 559, 561, 565, 582, 583, 603, 614, 619, 619, 663, 674, 680, 703, 757, 786, 828, 830, 940, 950, 1273, 1275, 1328, 1357]}, "(0, 0, ζ)": {"ζ = 0": [0, 0, 0, 90, 97, 99, 99, 100, 100, 110, 113, 113, 122, 127, 127, 138, 139, 139, 160, 160, 177, 178, 178, 191, 195, 211, 211, 212, 212, 231, 251, 251, 254, 256, 256, 262, 277, 294, 294, 296, 301, 301, 307, 310, 310, 358, 360, 360, 395, 401, 401, 435, 435, 486, 493, 493, 495, 495, 551, 554, 554, 561, 561, 571, 598, 598, 598, 613, 613, 625, 682, 682, 694, 694, 718, 786, 826, 854, 940, 951, 1274, 1274, 1326, 1326], "ζ = 1/4*": [41, 44, 78, 90, 91, 95, 98, 100, 102, 110, 113, 115, 121, 131, 131, 133, 135, 142, 168, 174, 174, 177, 186, 190, 190, 203, 205, 215, 221, 235, 236, 237, 249, 251, 258, 272, 286, 294, 297, 302, 307, 308, 313, 313, 338, 345, 347, 351, 403, 407, 424, 426, 434, 477, 485, 490, 492, 519, 546, 549, 558, 558, 559, 562, 596, 608, 610, 611, 612, 632, 652, 680, 699, 702, 726, 776, 829, 849, 941, 949, 1280, 1280, 1316, 1316], "ζ = 1/2": [72, 72, 84, 84, 90, 90, 101, 101, 105, 105, 114, 114, 128, 128, 134, 134, 141, 141, 175, 175, 176, 176, 191, 191, 202, 202, 207, 207, 219, 219, 237, 237, 246, 246, 258, 258, 297, 297, 315, 315, 320, 320, 320, 320, 329, 329, 343, 343, 407, 407, 425, 425, 469, 469, 481, 481, 507, 507, 548, 548, 550, 550, 560, 560, 602, 602, 612, 612, 630, 630, 656, 656, 703, 703, 751, 751, 839, 839, 945, 945, 1296, 1296, 1296, 1296]}}, "density_of_states": {"bin_width_cm-1": 100, "percent_of_modes": [9, 21, 18, 11, 9, 12, 9, 3, 2, 2, 0, 0, 3, 2]}, "mean_frequency_cm-1": 406, "mean_frequency_by_element_cm-1": {"Sm": 139, "W": 201, "B": 915, "O": 460}, "debye_temperature_of_the_mean_frequency_K": 778, "widest_gap_cm-1": 322, "branch_groups": [{"branches": 48, "range_cm-1": [0, 363], "kinetic_energy_percent": {"O": 50, "Sm": 37, "W": 11}}, {"branches": 10, "range_cm-1": [389, 527], "kinetic_energy_percent": {"O": 93}}, {"branches": 12, "range_cm-1": [544, 634], "kinetic_energy_percent": {"O": 96}}, {"branches": 4, "range_cm-1": [648, 704], "kinetic_energy_percent": {"O": 85, "B": 12}}, {"branches": 2, "range_cm-1": [718, 786], "kinetic_energy_percent": {"B": 54, "O": 44}}, {"branches": 2, "range_cm-1": [826, 854], "kinetic_energy_percent": {"O": 99}}, {"branches": 2, "range_cm-1": [940, 951], "kinetic_energy_percent": {"O": 100}}, {"branches": 4, "range_cm-1": [1273, 1362], "kinetic_energy_percent": {"B": 73, "O": 27}}], "zero_point_energy_meV_per_atom": 75.4, "vibrational_free_energy_meV_per_atom": {"50 K": 75, "100 K": 74, "200 K": 64, "298 K": 47, "600 K": -38, "1000 K": -205}, "vibrational_entropy_J_per_K_mol_atoms": {"50 K": 1.5, "100 K": 5.3, "200 K": 13.0, "298 K": 19.6, "600 K": 33.9, "1000 K": 45.8}, "isochoric_heat_capacity_J_per_K_mol_atoms": {"50 K": 3.2, "100 K": 8.1, "200 K": 14.5, "298 K": 18.1, "600 K": 22.5, "1000 K": 23.9}, "isochoric_specific_heat_at_298_K_J_per_g_K": 0.321, "mean_on_site_force_constant_N_per_m": {"Sm": 217, "W": 680, "B": 642, "O": 254}, "rms_displacement_along_one_axis_at_298_K_Å": {"Sm": 0.067, "W": 0.058, "B": 0.072, "O": 0.085}, "rms_displacement_along_one_axis_at_0_K_Å": {"Sm": 0.031, "W": 0.026, "B": 0.051, "O": 0.056}, "rms_displacement_by_axis_at_298_K_Å": {"Sm": {"c": 0.066, "perpendicular to c": 0.067}, "W": {"c": 0.057, "perpendicular to c": 0.059}, "B": {"c": 0.074, "perpendicular to c": 0.071}, "O": {"c": 0.084, "perpendicular to c": 0.085}}}, "structure": {"cell": {"a": 8.602, "c": 5.457}, "sites": [["Sm", "6c", 0.0838, 0.3584, 0], ["W", "2b", "1/3", "2/3", 0.4583], ["B", "2a", 0, 0, 0.3409], ["O", "6c", 0.048, 0.1778, 0.3496], ["O", "6c", 0.1366, 0.6204, 0.229], ["O", "6c", 0.1992, 0.73, 0.6631]], "relaxed_in": "r²SCAN", "starting_structure": "a calculated one from the Materials Project"}, "ground_state": {"method": "r²SCAN", "program": "our DFT code", "energy_above_hull_meV_per_atom": 0, "magnetic_order_without_4f_moments": "none"}, "notes_on_the_results": {"notes": ["The zone's boundary is listed only where a wave doubles the cell. The softest mode there has 59% of its kinetic energy on Sm, 20% on O and 19% on W. O moves furthest."]}, "run_times": {"this_property": ["Our DFT code, r²SCAN single point (28 atoms, 72 k-points): 39 s on 4 vCPUs (AMD EPYC).", "Our DFT code, r²SCAN single point, 126 runs: from 17 s (28 atoms, 72 k-points) to 67 s (56 atoms, 36 k-points) on 16 vCPUs (AMD EPYC), summing to 82 min.", "Our DFT code, r²SCAN DFPT permittivity and Born charges with their ground state (28 atoms, 45 k-points): 2.4 min on 16 vCPUs (AMD EPYC).", "phonopy, phonon spectrum and thermal properties from given force constants (28 atoms): 8 s on 4 vCPUs (AMD EPYC).", "phonopy, phonon density of states from given force constants (28 atoms): 4 s on 4 vCPUs (AMD EPYC).", "phonopy, phonon dispersion from given force constants (28 atoms): 2 s on 4 vCPUs (AMD EPYC).", "Together these used 23 vCPU-hours."]}}